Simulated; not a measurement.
{"material": "amorphous Hf₀.₈Al₀.₂O₁.₆₃N₀.₁₈ on 4H-SiC", "family": "amorphous insulators on GaN and silicon carbide", "design": {"channel": "4H-SiC", "host": "Hf", "guest": "Al", "share": 0.2, "nitrogen": 0.1}, "what": "one cell of amorphous Hf₀.₈Al₀.₂O₁.₆₃N₀.₁₈", "formula": "Al7Hf30N7O60", "method": "Quenched from the melt with the learned potential PET-MAD, which also gave the vibrations, and relaxed with its cell in r²SCAN (our DFT code). The gap with vibrations is from one snapshot, so its difference from the gap at rest is noisy. A gap is at Γ. It passes over one filled level for every 20 anions, and up to as many empty ones that are spread over fewer than ten atoms. The optical permittivity is from r²SCAN in VASP.", "check_against_measurements": {"summary": "Barriers for holes were compared with 18 photoemission values from three groups, mostly of simple oxides on GaN. A change of insulator within one group's values was 0.63 eV off, against 1.03 eV for predicting no change, but among the metal oxides alone it was hardly better than predicting no change. Barriers for electrons failed the same check (1.6 eV off, no better than no change), and oxynitrides, the interface's own dipole and the other properties are unchecked.", "properties": {"barrier for holes": {"bar": "missed, with an error in a change of 0.63 eV, where 0.5 was allowed and predicting no change gives 1.03", "least_change_taken_as_resolved": "0.65 eV"}}, "failed": {"barrier for electrons": "an error in a change of 1.63 eV, against a bar of 0.50 and 1.60 for predicting no change"}}, "known_limit": "Against 12 measured cases on GaN and SiC, ten of this method's conduction edges were within about 0.8 eV, as often high as low. MgO's was about 3 eV too low, and that of an oxide of Al and Ti 1.5 eV too high. So a change in the barrier for electrons between insulators was no better than predicting none.", "caveats": ["By our own rule, a cell is partly crystallised if its cations' strongest Bragg peak is over half a perfect crystal's. Glassy ones have 0.15 to 0.4 of it, and some lie between.", "The hybrid's gaps of these glasses can miss those of real films by about 2 eV either way. Silica's is 9.9 eV against a measured 8.9 (Afanas'ev and Stesmans, 2000), and MgO's barriers on GaN are 2.3 eV for holes and 0.1 for electrons, against a measured 1.2 and 2.8 (Supardan and colleagues, 2019)."], "quench_ps": 13.8, "partly_crystallised": false, "density_g_cm3": 8.01, "optical_permittivity_zz": 4.027, "gap_ev": {"r2scan": 3.973, "hse06": 4.961, "dielectric_dependent_pbe0": 5.706, "dielectric_dependent_pbe0_with_vibrations": 5.837}, "cations": {"Al": {"anions_around": 4.143, "median_bond_angstrom": 1.787}, "Hf": {"anions_around": 6.267, "median_bond_angstrom": 2.106}}, "largest_force_left_ev_angstrom": 0.057, "structure_from_learned_potential": {"lattice_angstrom": [[11.129, 0.0, 0.0], [0.0, 11.129, 0.0], [0.0, 0.0, 11.129]], "sites_fractional": [["O", 0.105, 0.3217, 0.8643], ["O", 0.4424, 0.4554, 0.9919], ["Hf", 0.3345, 0.5708, 0.0825], ["O", 0.9126, 0.5078, 0.3089], ["Al", 0.775, 0.5351, 0.3827], ["Hf", 0.2406, 0.8562, 0.1886], ["O", 0.5186, 0.7644, 0.459], ["O", 0.0998, 0.4016, 0.2173], ["Hf", 0.4576, 0.617, 0.3532], ["O", 0.9182, 0.1916, 0.7915], ["O", 0.1481, 0.4587, 0.6755], ["O", 0.5819, 0.3001, 0.9202], ["Hf", 0.209, 0.1522, 0.8236], ["O", 0.6966, 0.9433, 0.49], ["O", 0.6038, 0.5155, 0.8117], ["Hf", 0.7647, 0.2766, 0.8552], ["Hf", 0.3843, 0.9732, 0.9571], ["O", 0.1779, 0.4209, 0.4514], ["Hf", 0.2467, 0.4472, 0.8401], ["O", 0.4521, 0.2698, 0.5968], ["Hf", 0.5633, 0.768, 0.0434], ["O", 0.0202, 0.1958, 0.0493], ["Al", 0.6443, 0.0211, 0.9995], ["Al", 0.0809, 0.3479, 0.0361], ["O", 0.24, 0.3924, 0.0299], ["Hf", 0.6304, 0.4742, 0.0115], ["O", 0.9509, 0.9648, 0.0741], ["O", 0.2508, 0.6127, 0.9133], ["Hf", 0.0086, 0.8263, 0.445], ["O", 0.1016, 0.9659, 0.5322], ["O", 0.8601, 0.4149, 0.7272], ["Hf", 0.9796, 0.3366, 0.3556], ["O", 0.5986, 0.4576, 0.5907], ["Al", 0.7135, 0.2922, 0.2601], ["O", 0.9577, 0.3024, 0.5242], ["O", 0.3432, 0.7768, 0.3148], ["Hf", 0.281, 0.3196, 0.5773], ["Al", 0.432, 0.8807, 0.4009], ["O", 0.8508, 0.7881, 0.3502], ["O", 0.0863, 0.6659, 0.3917], ["O", 0.6663, 0.2647, 0.7094], ["Hf", 0.1762, 0.5946, 0.5352], ["Hf", 0.8516, 0.8548, 0.1809], ["O", 0.3387, 0.6092, 0.4973], ["Hf", 0.7032, 0.768, 0.4929], ["O", 0.649, 0.6244, 0.3542], ["N", 0.3484, 0.289, 0.8163], ["Hf", 0.975, 0.1022, 0.2036], ["N", 0.6135, 0.1832, 0.3376], ["O", 0.0269, 0.7186, 0.8937], ["N", 0.5082, 0.1019, 0.0553], ["N", 0.0811, 0.9298, 0.2887], ["Hf", 0.9441, 0.7891, 0.7435], ["Hf", 0.5182, 0.3592, 0.7484], ["O", 0.2828, 0.128, 0.987], ["O", 0.3059, 0.5219, 0.2522], ["N", 0.0913, 0.1916, 0.3158], ["O", 0.8172, 0.0177, 0.2722], ["O", 0.4155, 0.8645, 0.1018], ["Hf", 0.5692, 0.3269, 0.4692], ["O", 0.7049, 0.6455, 0.025], ["O", 0.0898, 0.0112, 0.8085], ["O", 0.6335, 0.7028, 0.6572], ["Hf", 0.8778, 0.5947, 0.9645], ["Hf", 0.0485, 0.5864, 0.2053], ["N", 0.7988, 0.4281, 0.9568], ["O", 0.3776, 0.2641, 0.187], ["O", 0.3116, 0.0194, 0.2662], ["O", 0.9199, 0.6917, 0.1261], ["O", 0.2221, 0.8811, 0.9912], ["Hf", 0.4755, 0.6582, 0.7392], ["O", 0.474, 0.6917, 0.9129], ["Hf", 0.1867, 0.0575, 0.3965], ["Al", 0.6812, 0.0302, 0.364], ["O", 0.1651, 0.2078, 0.6484], ["Hf", 0.9399, 0.0466, 0.9071], ["N", 0.1832, 0.6897, 0.1271], ["Hf", 0.2634, 0.3508, 0.2964], ["O", 0.7328, 0.3829, 0.3931], ["O", 0.324, 0.0135, 0.777], ["O", 0.299, 0.218, 0.4283], ["Hf", 0.2429, 0.9051, 0.6516], ["O", 0.8091, 0.5967, 0.5238], ["O", 0.8816, 0.8161, 0.5776], ["Hf", 0.0022, 0.3201, 0.6916], ["O", 0.1101, 0.7519, 0.6244], ["O", 0.5557, 0.9168, 0.9146], ["O", 0.8393, 0.6517, 0.7903], ["O", 0.7632, 0.1141, 0.9536], ["O", 0.8656, 0.2498, 0.2429], ["O", 0.3464, 0.7738, 0.7006], ["O", 0.3328, 0.9552, 0.5038], ["Al", 0.1618, 0.735, 0.9673], ["O", 0.6971, 0.8941, 0.0948], ["O", 0.4879, 0.6383, 0.1587], ["Hf", 0.4117, 0.269, 0.0019], ["O", 0.8598, 0.9136, 0.8292], ["O", 0.0189, 0.4987, 0.0374], ["O", 0.3807, 0.4997, 0.7168], ["Hf", 0.4687, 0.1103, 0.232], ["O", 0.4499, 0.4212, 0.3853], ["O", 0.6393, 0.3814, 0.1593], ["Hf", 0.7375, 0.5408, 0.6787], ["O", 0.5402, 0.9605, 0.3131]]}, "structure_after_r2scan": {"lattice_angstrom": [[11.05, -0.054, 0.157], [-0.054, 11.063, -0.053], [0.157, -0.053, 11.198]], "sites_fractional": [["O", 0.1063, 0.3214, 0.8614], ["O", 0.4484, 0.4536, 0.0003], ["Hf", 0.3381, 0.5725, 0.0815], ["O", 0.914, 0.5104, 0.3161], ["Al", 0.7725, 0.5352, 0.3876], ["Hf", 0.2409, 0.8555, 0.1908], ["O", 0.512, 0.7638, 0.4613], ["O", 0.0935, 0.4018, 0.2095], ["Hf", 0.4525, 0.6158, 0.3539], ["O", 0.9257, 0.1866, 0.7891], ["O", 0.1487, 0.4587, 0.6707], ["O", 0.5867, 0.3, 0.9203], ["Hf", 0.2189, 0.1547, 0.8204], ["O", 0.6909, 0.9458, 0.4911], ["O", 0.5999, 0.5158, 0.8117], ["Hf", 0.7683, 0.2724, 0.8503], ["Hf", 0.3871, 0.9717, 0.9537], ["O", 0.1622, 0.422, 0.4425], ["Hf", 0.2456, 0.446, 0.8376], ["O", 0.4503, 0.2668, 0.5967], ["Hf", 0.5651, 0.7697, 0.0469], ["O", 0.0231, 0.1952, 0.0453], ["Al", 0.6494, 0.02, 0.9989], ["Al", 0.0806, 0.3496, 0.0359], ["O", 0.2405, 0.3936, 0.0277], ["Hf", 0.6352, 0.4725, 0.0113], ["O", 0.9547, 0.9641, 0.0735], ["O", 0.2531, 0.6112, 0.911], ["Hf", 0.0013, 0.8308, 0.444], ["O", 0.0963, 0.9675, 0.5335], ["O", 0.8623, 0.4102, 0.7151], ["Hf", 0.9765, 0.3377, 0.3605], ["O", 0.6083, 0.4479, 0.5934], ["Al", 0.7167, 0.2925, 0.2587], ["O", 0.9597, 0.2811, 0.5231], ["O", 0.3392, 0.7766, 0.317], ["Hf", 0.2872, 0.335, 0.5649], ["Al", 0.4277, 0.8806, 0.4037], ["O", 0.8436, 0.7903, 0.3523], ["O", 0.0807, 0.673, 0.3893], ["O", 0.6672, 0.2533, 0.7104], ["Hf", 0.1611, 0.5962, 0.5312], ["Hf", 0.8518, 0.8568, 0.1829], ["O", 0.3257, 0.607, 0.4988], ["Hf", 0.6971, 0.7702, 0.4982], ["O", 0.6433, 0.6174, 0.3602], ["N", 0.3534, 0.2899, 0.8236], ["Hf", 0.9788, 0.1041, 0.2013], ["N", 0.6117, 0.1834, 0.3344], ["O", 0.0294, 0.7217, 0.8928], ["N", 0.5112, 0.1017, 0.0538], ["N", 0.0758, 0.9339, 0.2896], ["Hf", 0.9477, 0.7959, 0.7429], ["Hf", 0.5222, 0.3545, 0.7479], ["O", 0.2843, 0.1256, 0.985], ["O", 0.3094, 0.5171, 0.2493], ["N", 0.0957, 0.1969, 0.3103], ["O", 0.8171, 0.0197, 0.2733], ["O", 0.4155, 0.8694, 0.1044], ["Hf", 0.5682, 0.325, 0.4691], ["O", 0.7065, 0.6464, 0.0219], ["O", 0.0952, 0.9997, 0.7972], ["O", 0.6267, 0.7022, 0.6612], ["Hf", 0.8816, 0.5996, 0.9605], ["Hf", 0.0435, 0.5857, 0.2015], ["N", 0.8019, 0.4317, 0.9435], ["O", 0.3786, 0.2622, 0.1872], ["O", 0.31, 0.0191, 0.271], ["O", 0.9171, 0.6921, 0.127], ["O", 0.2255, 0.8797, 0.9912], ["Hf", 0.4692, 0.6587, 0.7474], ["O", 0.4694, 0.6906, 0.9228], ["Hf", 0.1831, 0.0616, 0.4004], ["Al", 0.6786, 0.0302, 0.3647], ["O", 0.1791, 0.2143, 0.6466], ["Hf", 0.9463, 0.0456, 0.9075], ["N", 0.1831, 0.6886, 0.1264], ["Hf", 0.2529, 0.3457, 0.2891], ["O", 0.7378, 0.3796, 0.3938], ["O", 0.3317, 0.0161, 0.7759], ["O", 0.2972, 0.2218, 0.4237], ["Hf", 0.2382, 0.9077, 0.6569], ["O", 0.8063, 0.5998, 0.5259], ["O", 0.8759, 0.8195, 0.583], ["Hf", 0.0069, 0.314, 0.6858], ["O", 0.1075, 0.7533, 0.6262], ["O", 0.5615, 0.9143, 0.9153], ["O", 0.845, 0.6537, 0.787], ["O", 0.7699, 0.1154, 0.9555], ["O", 0.8693, 0.2502, 0.2418], ["O", 0.3427, 0.777, 0.7088], ["O", 0.3286, 0.9569, 0.5065], ["Al", 0.1637, 0.7338, 0.9671], ["O", 0.6997, 0.8959, 0.0958], ["O", 0.4894, 0.6429, 0.1638], ["Hf", 0.4141, 0.2678, 0.0037], ["O", 0.8578, 0.9134, 0.8377], ["O", 0.0181, 0.5006, 0.033], ["O", 0.3827, 0.496, 0.7128], ["Hf", 0.4683, 0.1077, 0.2305], ["O", 0.4407, 0.4218, 0.4029], ["O", 0.6475, 0.3845, 0.1607], ["Hf", 0.7398, 0.542, 0.6835], ["O", 0.5387, 0.9591, 0.3142]]}, "run_times": ["r²SCAN and HSE06 on the channel's crystal in our DFT code (8 atoms): 8 s on 16 vCPUs (Intel Xeon).", "melt, quench and vibrations of the glass with PET-MAD, 6 runs (104 atoms): 1,847 to 2,560 s each on 4 vCPUs (AMD EPYC).", "r²SCAN relaxation of the glass in our DFT code, 6 runs (104 atoms): 311 to 890 s each on 16 vCPUs (Intel Xeon).", "levels of the glass in our DFT code, once with HSE06 and twice with dielectric-dependent PBE0, 6 runs (104 atoms): 558 to 690 s each on 16 vCPUs (Intel Xeon).", "melt and quench of the insulator on the channel with PET-MAD, 10 runs (278 atoms): 797 to 2,827 s each on 16 vCPUs (AMD EPYC, Intel Xeon).", "r²SCAN relaxation of the stack in our DFT code, 10 runs (374 atoms): 244 to 750 s each on 16 vCPUs (Intel Xeon)."]}